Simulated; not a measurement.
{"formula": "BaCuSF", "space_group": "P4/nmm", "property": "relaxed structure and ground state", "method": {"name": "LDA", "program": "dft", "in_general": "The crystal is relaxed with density functional theory in a plane-wave PAW code, using LDA, the local density approximation, with spin. DFT starts from a learned potential's guess (PET-MAD or PET-OMat) where that lies near the starting structure, and from the starting structure too where the guess goes far. A few collinear magnetic orders are tried wherever a moment survives, and the relaxation keeps the starting symmetry unless such an order lowers it. All this is at 0 K, for perfectly ordered crystals, without zero-point energy, spin–orbit coupling, a Hubbard U or long-range dispersion forces.", "caveats": ["Its PAW files were made for PBE, and in tests two programs' LDA formation energies typically differed by 0.01 eV per atom, and by 0.02 in oxides."]}, "values": {"volume_Å3_per_atom": 17.58, "density_g_per_cm3": 5.95, "formation_energy_eV_per_atom": -2.215, "band_gap_eV": 1.42, "least_direct_gap_eV": 1.42, "magnetic_order": "none"}, "structure": {"origin_choice": 2, "cell": {"a": 3.982, "c": 8.87}, "sites": [["Ba", "2c", 0.25, 0.25, 0.3198], ["Cu", "2a", 0.75, 0.25, 0], ["S", "2c", 0.25, 0.25, 0.8561], ["F", "2b", 0.75, 0.25, 0.5]], "relaxed_in": "LDA", "starting_structure": "a calculated one from the Materials Project", "before_relaxation": {"space_group": "P4/nmm", "origin_choice": 2, "cell": {"a": 4.13, "c": 9.106}, "sites": [["Ba", "2c", 0.25, 0.25, 0.3199], ["Cu", "2a", 0.75, 0.25, 0], ["S", "2c", 0.25, 0.25, 0.8565], ["F", "2b", 0.75, 0.25, 0.5]]}}, "notes_on_the_results": {"notes": ["Relaxed BaCuSF: space group P4/nmm, 8 atoms in the primitive cell, 17.58 Å³ per atom, 5.95 g/cm³", "Neighbours: Ba has 4 F at 2.55 Å and 4 S at 3.22 Å [BaF₄S₄ square antiprism]. Cu has 4 S at 2.36 Å and 4 Cu at 2.82 Å [CuS₄ tetrahedron, angles 107 to 115°]. S has 4 Cu at 2.36 Å and 4 Ba at 3.22 Å. F has 4 Ba at 2.55 Å. The shortest Ba–Cu distance is 3.47 Å and Ba–Ba 3.98 Å.", "Formation energy: −2.215 eV per atom, from bcc Ba (space group Im-3m), fcc Cu (space group Fm-3m), orthorhombic S₈ (space group Fddd) and F₂ molecules.", "Magnetism: no moments survive from a start with parallel spins.", "Band gap (LDA): 1.42 eV, direct, at Γ."]}, "run_times": {"this_calculation": ["LDA single point, 2 runs (8 atoms): 5 s (64 k-points, spin-polarised) and 6 s (294 k-points) on 4 vCPUs (AMD EPYC).", "LDA relaxation (8 atoms, 64 k-points, 6 steps): 6 s on 4 vCPUs (AMD EPYC).", "LDA single point with band energies, 2 runs (8 atoms, 64 k-points): 4 s (bands at 3 k-points) and 7 s (bands at 63 k-points) on 4 vCPUs (AMD EPYC).", "Together these used 1.9 vCPU-minutes."]}}